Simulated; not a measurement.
{"formula": "SrMg6Zn2", "space_group": "P4/mmm", "property": "optical response and colour of a metal", "method": {"name": "r²SCAN", "program": "dft", "known_error": "In our tests on 21 metals, its reflectance near 633 nm missed the measured one by 4 percentage points in the median, but by 19 to 28 in copper, TiN and AuAl₂, and in an earlier test by 38 in VN."}, "notes": ["The spectrum is that of independent particles, without local fields or spin–orbit coupling. The free electrons' damping isn't calculated, but taken as 0.1 eV. The transitions between bands are smeared by 0.1 eV, and their lifetimes, which would smooth peaks and dips, are left out.", "A reflectance is a flat surface's at normal incidence, and the colour is that of its mirror reflection in daylight. They and ε are means over polarisations. The film is free-standing and has that mean ε, and the sunlight is AM1.5G. The sphere is far smaller than the wavelength, and a value for a range is a mean over photon energy. The dip is the lowest clear local minimum from 390 to 750 nm, and its place is only rough.", "The lowest plasmon is taken as the first energy at which ε₁ rises through zero with an ε₂ under 2, or under 5 if that zero is sharp. The strongest peak of energy loss can lie far higher. Over 8 eV ε₁ often grazes zero, so the plasmon can be many eV wide, and another zero could have counted. Its energy hasn't been tested against measurement."], "structure": {"cell": {"a": 4.526, "c": 10.271}, "sites": [["Sr", "1a", 0, 0, 0], ["Mg", "1b", 0, 0, 0.5], ["Mg", "1d", 0.5, 0.5, 0.5], ["Mg", "4i", 0, 0.5, 0.2844], ["Zn", "2h", 0.5, 0.5, 0.1229]], "relaxed_in": "r²SCAN", "starting_structure": "a calculated one from the Alexandria database"}, "values": {"unscreened_plasma_energy_of_free_electrons_eV": 6.44, "least_unscreened_plasma_energy_over_polarisations_eV": 6.2, "polarisation_of_plasmon_and_onset": "none, as they are those of the mean ε", "lowest_plasmon_eV": 10.83, "interband_onset_eV": null, "reflectance_percent": {"450 nm": 83, "550 nm": 79, "633 nm": 77, "650 nm": 76}, "permittivity_at_633_nm": {"ε1": -21, "ε2": 18}, "dip_in_reflectance": {"wavelength_nm": 670, "reflectance_percent": 76}, "interband_ε2": {"0.5 eV": 68, "0.75 eV": 49, "1 eV": 35, "1.25 eV": 35, "1.5 eV": 20, "2 eV": 17, "3 eV": 3.4, "5 eV": 1.2}, "plasmonic_quality_−ε1/ε2_at_633_nm": 1.1, "colour_CIELAB": {"L*": 91, "a*": 0, "b*": -3, "C*": 3}, "sunlight_absorbed_by_an_opaque_piece_percent": 19, "daylight_through_a_10_nm_film_percent": 22, "width_of_hyperbolic_range_eV": 0.0, "absorption_of_a_small_sphere_in_water_um2_per_um3": {"400 to 700 nm": 9.1, "700 to 1350 nm": 2.8}, "mean_interband_ε2_from_800_to_2500_nm": 40}, "ground_state": {"method": "r²SCAN", "program": "dft", "energy_above_hull_meV_per_atom": 7, "magnetic_order": "none"}, "notes_on_the_results": {"notes": ["The free electrons' plasma energy is 6.44 eV (6.6 across c and 6.2 along c). With the transitions between bands, the lowest plasmon lies at 10.83 eV, where the mean ε₁ rises through zero and ε₂, with the free electrons' part, is 0.21.", "The mean ε₂ of the transitions between bands is already over 1 at 0.3 eV, the lowest energy that is looked at, so no onset is given. A clear window, in which it stays under 1 just above the plasmon, is looked for only where the plasmon lies under 5 eV.", "At 633 nm, depending on the polarisation, it reflects 75% across c and 80% along c, a contrast of 4 points by the unrounded values.", "Between 0.5 and 5 eV, a small sphere of it in water absorbs with its most prominent peak at 4.70 eV, where its cross-section for each volume is 398 μm² per μm³ and ε is −3.8 + 1.0i for the polarisation that absorbs most. The sphere's plasmon needs ε₁ near −3.5 and a small ε₂."]}, "run_times": {"this_property": ["r²SCAN single point with independent-particle optics (9 atoms, 294 k-points, 65 empty bands): 14 min on 4 vCPUs (AMD EPYC)."]}}